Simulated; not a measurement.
{"formula": "Pt5Zn", "space_group": "C2/m", "property": "electric field gradients and quadrupole couplings", "method": {"name": "r²SCAN", "program": "our DFT code", "known_error": "In our tests on 74 crystals, 83 quadrupole couplings of various elements lay typically 10% from the measured ones, and within 25% four times in five, though small ones can be far off."}, "notes": ["The gradients are for atoms at rest. Vzz is the tensor's principal value of largest size. A coupling is the size of eQVzz/h, for the isotope's tabulated quadrupole moment Q (Stone, IAEA, INDC(NDS)-0833, 2021). A site's number counts its element's sites in the structure's order. The gradients are calculated with harder PAW data than usual, which can change the gradients at elements other than Pt by about a tenth.", "Spin–orbit coupling is left out, which can move the gradients at and beside Pt. In our tests it moved some heavy elements' by next to nothing, and Bi's in Bi₂Se₃ by over half."], "caution": "Some of these results are doubtful; see the notes after them.", "values": {"sites": {"Zn": {"Vzz_1e21_V_per_m2": -3.17, "asymmetry": 0.59, "isotope": "67Zn", "quadrupole_coupling_size_MHz": 9.35, "highest_NQR_line_MHz": 2.65}}}, "structure": {"cell": {"a": 12.07, "b": 2.774, "c": 5.524, "beta": 103.73}, "sites": [["Pt", "2a", 0, 0, 0], ["Pt", "4i", 0.3335, 0, 0.6678], ["Pt", "4i", 0.3407, 0, 0.176], ["Zn", "2c", 0, 0, 0.5]], "relaxed_in": "r²SCAN", "starting_structure": "a calculated one from the Alexandria database"}, "ground_state": {"method": "r²SCAN", "program": "our DFT code", "energy_above_hull_meV_per_atom": 20, "magnetic_order": "none"}, "notes_on_the_results": {"notes": ["At Pt1, a coarser mesh of k-points changes the gradient by 17%.", "At Pt2, a coarser mesh of k-points changes the gradient by 7%.", "At Pt3, a coarser mesh of k-points changes the gradient by 10%.", "By Löwdin's projections, Pt1's d orbitals hold 8.97 electrons, and dxy + dx²−y² − (dxz + dyz)/2 − dz² is −0.13, with z along the axis of Vzz; Pt2's d orbitals hold 9.02 electrons, and dxy + dx²−y² − (dxz + dyz)/2 − dz² is +0.07, with z along the axis of Vzz; Pt3's d orbitals hold 9.06 electrons, and dxy + dx²−y² − (dxz + dyz)/2 − dz² is −0.13, with z along the axis of Vzz. These counts move charge from anions to cations, so they compare only between sites with like neighbours, and to about 0.03 electron. A positive imbalance makes Vzz more positive, but uneven p orbitals, which aren't counted, often outweigh it.", "The gradient at Pt1, Pt2 and Pt3 is what is left of large parts that cancel. In our repeats of gradients over 0.3 × 10²¹ V/m² that passed our other checks, our DFT code's and VASP's sizes differed by over a quarter at 3 of 36 sites of Pd and 12 of 55 of Pt.", "At Zn, a coarser mesh of k-points may change the gradient by up to a quarter, or by 0.04 × 10²¹ V/m² where it is small.", "The remaining notes are on the crystal's structure and ground state.", "The crystal lies 20 meV per atom above another structure of this formula, one from Alexandria in space group Cmmm."]}, "run_times": {"this_property": ["Our DFT code, r²SCAN single point with electric field gradients, 2 runs (6 atoms, 800 eV cutoff): 28 s (2,304 k-points) and 2.8 min (4,500 k-points) on 16 vCPUs.", "Our DFT code, r²SCAN single point (6 atoms, 972 k-points): 73 s on 4 vCPUs (Intel Xeon).", "Together these used 57 vCPU-minutes."]}}